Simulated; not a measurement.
{"formula": "Ca6HfO8", "space_group": "Fm-3m", "property": "orbital make-up of the electronic states", "method": {"name": "r²SCAN, with Löwdin's projections of the states", "program": "our DFT code", "known_error": "In our tests on 61 crystals, our DFT code and VASP agreed within 0.05 eV on a centre and 1 point on a share nine times in ten, but another choice of orbitals often changes a share by 10 to 60% of itself, and typically moves a centre by 0.1 eV, or by 0.3 for an early metal's d and 0.7 for a metal's p."}, "notes": ["Our DFT code projects the states on free atoms' orbitals, made orthogonal by Löwdin's method, and our own script averages over energy, so counts and shares are approximate.", "A shell's centre is the mean energy of the middle 80% of its filled states, over all its element's atoms, and its marks are the means around their 10% and 90% points. Its count includes its share of the bonds, so a formally empty shell has one too.", "What a shell has below the lowest energy that is counted, as in the 2s bands of N, O and F, is left out, so its count can be short.", "Energies are from the valence-band top, and states are counted down to −12 eV. A shell may have gaps between its marks, so its centre is a mean and needn't be a level. Weight in a distant band can pull a mark far out, and the centre too.", "The shares of the highest filled and the lowest empty state are means over any states that are degenerate with them. Those within 0.3 eV can differ, since a flatter band nearby can outweigh that state.", "The rest of the states lies in shells that aren't named, such as most elements' outer s, or in no orbital, as between the atoms. Most metals' empty p shells aren't projected on, so their neighbours' counts and shares take in part of that weight.", "The empty d shell of Ca is projected on for the shares, and not for the counts.", "The d shell of Ca is wide enough to take in part of the neighbours' states, so its weight in the filled states can be too high.", "These states are calculated without spin–orbit coupling, which would split Hf 5d.", "The remaining notes are on the crystal's structure and ground state.", "The gap in r²SCAN is typically 20 to 30% too narrow, by our tests."], "values": {"filled_shells": {"Hf 5d": {"electrons_per_atom": 1.8, "centre_eV": -2.25, "lower_mark_eV": -2.7, "upper_mark_eV": -1.7}, "O 2p": {"electrons_per_atom": 5.3, "centre_eV": -1.21, "lower_mark_eV": -2.4, "upper_mark_eV": -0.3}}, "shares_within_0.3_eV_of_the_valence_band_top_percent": {"O 2p": 94, "Ca 3d": 3, "the rest": 3}, "shares_within_0.3_eV_of_the_conduction_band_bottom_percent": {"Ca 3d": 79, "Hf 5d": 13, "O 2p": 5, "the rest": 3}, "shares_of_the_highest_filled_state_percent": {"O 2p": 98, "the rest": 2}, "shares_of_the_lowest_empty_state_percent": {"Ca 3d": 81, "Hf 5d": 13, "O 2p": 4, "the rest": 2}}, "structure": {"cell": {"a": 9.529}, "sites": [["Ca", "24d", 0, 0.25, 0.25], ["Hf", "4a", 0, 0, 0], ["O", "8c", 0.25, 0.25, 0.25], ["O", "24e", 0.2202, 0, 0]], "relaxed_in": "r²SCAN", "starting_structure": "a calculated one from the Materials Project"}, "ground_state": {"method": "r²SCAN", "program": "our DFT code", "energy_above_hull_meV_per_atom": 12, "magnetic_order": "none"}, "run_times": {"this_property": ["Our DFT code, r²SCAN single point with density of states, 2 runs (15 atoms, 5×5×5 k-mesh, 10×10×10 k-mesh for the density of states): 8 s each on 16 vCPUs (AMD EPYC).", "Of these, the runs added for the analysis of the shells (methods run: r²SCAN) used 2.1 vCPU-minutes.", "Of these, the runs added for the analysis of the band edges (methods run: r²SCAN) used 2.1 vCPU-minutes.", "A calculation may also rest on runs that weren't added for it."]}}